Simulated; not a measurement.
{"formula": "HfTi3C4", "space_group": "Pm-3m", "property": "surface energy and work function", "of": {"face": "(1 0 0)", "terminations": ["Ti2C2, with HfTiC2 at 2.21 Å beneath it as cut", "HfTiC2, with Ti2C2 at 2.21 Å beneath it as cut"]}, "method": {"name": "r²SCAN on a slab", "program": "dft", "known_error": "In our r²SCAN tests, work functions were 0.2 eV too low on average and up to 0.7 (37 faces of 16 crystals), and five elements' mean surface energies within 21% of measurement; compounds' are untested."}, "notes": ["The surface stress is rough: in our test on one face of a metal, it went from 0.8 to 1.9 N/m with the mesh and the thickness.", "The cut breaks 15.4 Ti–C (2.21 Å) and 5.1 Hf–C (2.21 Å) bonds per nm², for the two new faces together.", "The slab's two sides differ, so its energy and stress are their means, and any pair of numbers is in the order of the terminations.", "The slab is bare and stoichiometric. A learned potential (PET-OMat) chose its cut and starting positions, from which r²SCAN relaxed it, with its middle held. A reconstruction may have been missed, and no other thickness was tried.", "The values leave out spin–orbit coupling."], "values": {"mean_surface_energy_J_per_m2": 1.75, "work_function_eV": [4.65, 4.13], "mean_tensile_surface_stress_averaged_over_directions_N_per_m": 3.4, "outer_atoms_move_out_from_slab_middle_A": [{"Ti": -0.1, "C": 0.02}, {"Hf": 0.0, "Ti": -0.17, "C": -0.02}]}, "structure": {"cell": {"a": 4.419}, "sites": [["Hf", "1a", 0, 0, 0], ["Ti", "3c", 0, 0.5, 0.5], ["C", "1b", 0.5, 0.5, 0.5], ["C", "3d", 0.5, 0, 0]], "relaxed_in": "r²SCAN", "starting_structure": "a calculated one from the Alexandria database", "slab": {"atoms": 24, "thickness_A": 13.3, "surface_cell": {"a": 4.42, "b": 4.42, "gamma": 90.0}}}, "ground_state": {"method": "r²SCAN", "program": "dft", "energy_above_hull_meV_per_atom": 54, "magnetic_order": "none"}, "run_times": {"this_property": ["The learned potential PET-OMat, first guess at the structure, which DFT may not use (8 atoms): 8 s on 4 vCPUs (Intel Xeon).", "The learned potential PET-OMat, screening and relaxations of candidate slabs, 3 runs (at most 112 atoms): from 38 s (1 face) to 92 s (7 faces) on 16 vCPUs (AMD EPYC), summing to 2.9 min.", "r²SCAN relaxation in a fixed cell (24 atoms, 81 k-points, cell with vacuum, 5 steps): 40 s on 4 vCPUs (Intel Xeon Platinum 8488C).", "r²SCAN single point, 2 runs: 14 s (8 atoms, 2,535 k-points) and 43 s (24 atoms, 169 k-points, cell with vacuum) on 4 vCPUs.", "r²SCAN relaxation in a fixed cell, 2 runs (cell with vacuum): 39 s (32 atoms, 54 k-points, 5 steps) and 75 s (48 atoms, 36 k-points, 6 steps) on 16 vCPUs (AMD EPYC).", "r²SCAN single point, 2 runs (cell with vacuum): 48 s (32 atoms, 117 k-points) and 76 s (48 atoms, 78 k-points) on 16 vCPUs (AMD EPYC).", "r²SCAN single point, 2 runs (8 atoms): 47 s (2,457 k-points) and 52 s (2,574 k-points) on 4 vCPUs (AMD EPYC).", "Together these used 2.0 vCPU-hours.", "These runs were for 3 cuts of its faces together."]}}